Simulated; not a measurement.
{"series": "on α-cristobalite SiO₂(101) with 4.9 single silanols per nm²: first a precursor of Al binds at O–H and loses Me as CH₄; and in this step the radical OH replaces the grafted group's Me, which leaves as a radical", "what_changes": "the rest of the precursor", "about": "These values are gathered from the members' own records, and the series may have further members that aren't given here. A pair of members is compared in the methods that have both. The methods disagree on it if two put it in opposite orders, each by more than any stated margin, and it's otherwise too close to tell if one is within that margin. Signs are counted likewise. A percentage is null where the mean size is within the margin. Agreement between methods doesn't show that they're right.", "quantities": [{"quantity": "the barrier from the lowest earlier minimum on the surface to the saddle, in eV", "methods_and_checks": ["Plane-wave PAW DFT on slabs in the DFT code, with no zero-point terms. A learned potential proposed the structures, r²SCAN+rVV10 converged them, and any other method is a single point on those. This sort of step hasn't been checked against measurements. Where 17 of our saddles' energies from the gas were set against experiments, mostly for small molecules on silicon and metals, r²SCAN+rVV10 was off by 0.38 eV on average (70% of their mean size), and too low in 16. On the same structures the error was 0.30 eV (55%) in rev-vdW-DF2, 0.28 eV (51%) in RPBE. RPBE has no dispersion term, so can put a state that dispersion binds, as it does a large adsorbed molecule, far too high. The methods' agreement is therefore also counted without it. A value “on a cluster” is a hybrid's on the slab, corrected to the named method on a cluster that is cut from it, and so isn't independent of that hybrid's."], "members": [{"member": "AlMe₂(OiPr) monomer", "note": "Its own record lists a doubt. Its saddle is very loose, or another motion's.", "r²SCAN+rVV10": 0.37, "CCSD(T) on a cluster": 0.34, "HSE06-D3(BJ)": 0.4, "rev-vdW-DF2": 0.37, "RPBE": 0.53, "ωB97M-V": 0.3}, {"member": "AlMe₂Cl monomer", "note": "Its own record lists a doubt. Its saddle is very loose, or another motion's.", "r²SCAN+rVV10": 0.16, "CCSD(T) on a cluster": 0.25, "HSE06-D3(BJ)": 0.23, "rev-vdW-DF2": 0.15, "RPBE": 0.32, "ωB97M-V": 0.19}], "agreement": {"margin": 0.03, "all methods but CCSD(T) on a cluster and RPBE": {"on_each_member's_sign": {"agree": 2, "disagree": 0}, "on_each_pair's_order": {"agree": 1, "disagree": 0}}, "all methods": {"on_each_member's_sign": {"agree": 2, "disagree": 0}, "on_each_pair's_order": {"agree": 1, "disagree": 0}}, "HSE06-D3(BJ) against r²SCAN+rVV10": {"on_each_member's_sign": {"agree": 2, "disagree": 0}, "on_each_pair's_order": {"agree": 1, "disagree": 0}, "mean_difference": 0.05, "mean_absolute_difference_as_percent_of_the_mean_size": 18.9, "mean_absolute_difference_in_changes_between_members_as_percent_of_their_mean_size": 19.0}, "rev-vdW-DF2 against r²SCAN+rVV10": {"on_each_member's_sign": {"agree": 2, "disagree": 0}, "on_each_pair's_order": {"agree": 1, "disagree": 0}, "mean_difference": -0.005, "mean_absolute_difference_as_percent_of_the_mean_size": 1.9, "mean_absolute_difference_in_changes_between_members_as_percent_of_their_mean_size": 4.8}, "ωB97M-V against r²SCAN+rVV10": {"on_each_member's_sign": {"agree": 2, "disagree": 0}, "on_each_pair's_order": {"agree": 1, "disagree": 0}, "mean_difference": -0.02, "mean_absolute_difference_as_percent_of_the_mean_size": 18.9, "mean_absolute_difference_in_changes_between_members_as_percent_of_their_mean_size": 47.6}, "CCSD(T) on a cluster against r²SCAN+rVV10": {"on_each_member's_sign": {"agree": 2, "disagree": 0}, "on_each_pair's_order": {"agree": 1, "disagree": 0}, "mean_difference": 0.03, "mean_absolute_difference_as_percent_of_the_mean_size": 22.6, "mean_absolute_difference_in_changes_between_members_as_percent_of_their_mean_size": 57.1}, "RPBE against r²SCAN+rVV10": {"on_each_member's_sign": {"agree": 2, "disagree": 0}, "on_each_pair's_order": {"agree": 1, "disagree": 0}, "mean_difference": 0.16, "mean_absolute_difference_as_percent_of_the_mean_size": 60.4, "mean_absolute_difference_in_changes_between_members_as_percent_of_their_mean_size": 0.0}}}, {"quantity": "the largest rise on the whole way from the reactants to the products, any desorption included, in eV", "methods_and_checks": ["Plane-wave PAW DFT on slabs in the DFT code, with no zero-point terms. A learned potential proposed the structures, r²SCAN+rVV10 converged them, and any other method is a single point on those. This sort of step hasn't been checked against measurements. Where 17 of our saddles' energies from the gas were set against experiments, mostly for small molecules on silicon and metals, r²SCAN+rVV10 was off by 0.38 eV on average (70% of their mean size), and too low in 16. On the same structures the error was 0.30 eV (55%) in rev-vdW-DF2, 0.28 eV (51%) in RPBE. RPBE has no dispersion term, so can put a state that dispersion binds, as it does a large adsorbed molecule, far too high. The methods' agreement is therefore also counted without it. A value “on a cluster” is a hybrid's on the slab, corrected to the named method on a cluster that is cut from it, and so isn't independent of that hybrid's."], "members": [{"member": "AlMe₂(OiPr) monomer", "note": "Its own record lists a doubt. Its saddle is very loose, or another motion's.", "r²SCAN+rVV10": 0.37, "CCSD(T) on a cluster": 0.34, "HSE06-D3(BJ)": 0.4, "rev-vdW-DF2": 0.37, "RPBE": 0.53, "ωB97M-V": 0.3}, {"member": "AlMe₂Cl monomer", "note": "Its own record lists a doubt. Its saddle is very loose, or another motion's.", "r²SCAN+rVV10": 0.16, "CCSD(T) on a cluster": 0.25, "HSE06-D3(BJ)": 0.23, "rev-vdW-DF2": 0.15, "RPBE": 0.32, "ωB97M-V": 0.19}], "agreement": {"margin": 0.03, "all methods but CCSD(T) on a cluster and RPBE": {"on_each_member's_sign": {"agree": 2, "disagree": 0}, "on_each_pair's_order": {"agree": 1, "disagree": 0}}, "all methods": {"on_each_member's_sign": {"agree": 2, "disagree": 0}, "on_each_pair's_order": {"agree": 1, "disagree": 0}}, "HSE06-D3(BJ) against r²SCAN+rVV10": {"on_each_member's_sign": {"agree": 2, "disagree": 0}, "on_each_pair's_order": {"agree": 1, "disagree": 0}, "mean_difference": 0.05, "mean_absolute_difference_as_percent_of_the_mean_size": 18.9, "mean_absolute_difference_in_changes_between_members_as_percent_of_their_mean_size": 19.0}, "rev-vdW-DF2 against r²SCAN+rVV10": {"on_each_member's_sign": {"agree": 2, "disagree": 0}, "on_each_pair's_order": {"agree": 1, "disagree": 0}, "mean_difference": -0.005, "mean_absolute_difference_as_percent_of_the_mean_size": 1.9, "mean_absolute_difference_in_changes_between_members_as_percent_of_their_mean_size": 4.8}, "ωB97M-V against r²SCAN+rVV10": {"on_each_member's_sign": {"agree": 2, "disagree": 0}, "on_each_pair's_order": {"agree": 1, "disagree": 0}, "mean_difference": -0.02, "mean_absolute_difference_as_percent_of_the_mean_size": 18.9, "mean_absolute_difference_in_changes_between_members_as_percent_of_their_mean_size": 47.6}, "CCSD(T) on a cluster against r²SCAN+rVV10": {"on_each_member's_sign": {"agree": 2, "disagree": 0}, "on_each_pair's_order": {"agree": 1, "disagree": 0}, "mean_difference": 0.03, "mean_absolute_difference_as_percent_of_the_mean_size": 22.6, "mean_absolute_difference_in_changes_between_members_as_percent_of_their_mean_size": 57.1}, "RPBE against r²SCAN+rVV10": {"on_each_member's_sign": {"agree": 2, "disagree": 0}, "on_each_pair's_order": {"agree": 1, "disagree": 0}, "mean_difference": 0.16, "mean_absolute_difference_as_percent_of_the_mean_size": 60.4, "mean_absolute_difference_in_changes_between_members_as_percent_of_their_mean_size": 0.0}}}, {"quantity": "the saddle's energy from the gas, in eV", "methods_and_checks": ["Plane-wave PAW DFT on slabs in the DFT code, with no zero-point terms. A learned potential proposed the structures, r²SCAN+rVV10 converged them, and any other method is a single point on those. This sort of step hasn't been checked against measurements. Where 17 of our saddles' energies from the gas were set against experiments, mostly for small molecules on silicon and metals, r²SCAN+rVV10 was off by 0.38 eV on average (70% of their mean size), and too low in 16. On the same structures the error was 0.30 eV (55%) in rev-vdW-DF2, 0.28 eV (51%) in RPBE. RPBE has no dispersion term, so can put a state that dispersion binds, as it does a large adsorbed molecule, far too high. The methods' agreement is therefore also counted without it. A value “on a cluster” is a hybrid's on the slab, corrected to the named method on a cluster that is cut from it, and so isn't independent of that hybrid's."], "members": [{"member": "AlMe₂(OiPr) monomer", "note": "Its own record lists a doubt. Its saddle is very loose, or another motion's.", "r²SCAN+rVV10": -1.49, "CCSD(T) on a cluster": -1.3, "HSE06-D3(BJ)": -1.25, "rev-vdW-DF2": -1.5, "RPBE": -1.05, "ωB97M-V": -1.29}, {"member": "AlMe₂Cl monomer", "note": "Its own record lists a doubt. Its saddle is very loose, or another motion's.", "r²SCAN+rVV10": -1.46, "CCSD(T) on a cluster": -1.2, "HSE06-D3(BJ)": -1.22, "rev-vdW-DF2": -1.51, "RPBE": -1.17, "ωB97M-V": -1.23}], "agreement": {"margin": 0.03, "all methods but CCSD(T) on a cluster and RPBE": {"on_each_member's_sign": {"agree": 2, "disagree": 0}, "on_each_pair's_order": {"agree": 0, "disagree": 0, "too_close_to_tell": 1}}, "all methods": {"on_each_member's_sign": {"agree": 2, "disagree": 0}, "on_each_pair's_order": {"agree": 0, "disagree": 1}}, "HSE06-D3(BJ) against r²SCAN+rVV10": {"on_each_member's_sign": {"agree": 2, "disagree": 0}, "on_each_pair's_order": {"agree": 0, "disagree": 0, "too_close_to_tell": 1}, "mean_difference": 0.24, "mean_absolute_difference_as_percent_of_the_mean_size": 16.3, "mean_absolute_difference_in_changes_between_members_as_percent_of_their_mean_size": 0.0}, "rev-vdW-DF2 against r²SCAN+rVV10": {"on_each_member's_sign": {"agree": 2, "disagree": 0}, "on_each_pair's_order": {"agree": 0, "disagree": 0, "too_close_to_tell": 1}, "mean_difference": -0.03, "mean_absolute_difference_as_percent_of_the_mean_size": 2.0, "mean_absolute_difference_in_changes_between_members_as_percent_of_their_mean_size": 133.3}, "ωB97M-V against r²SCAN+rVV10": {"on_each_member's_sign": {"agree": 2, "disagree": 0}, "on_each_pair's_order": {"agree": 0, "disagree": 0, "too_close_to_tell": 1}, "mean_difference": 0.215, "mean_absolute_difference_as_percent_of_the_mean_size": 14.6, "mean_absolute_difference_in_changes_between_members_as_percent_of_their_mean_size": 100.0}, "CCSD(T) on a cluster against r²SCAN+rVV10": {"on_each_member's_sign": {"agree": 2, "disagree": 0}, "on_each_pair's_order": {"agree": 0, "disagree": 0, "too_close_to_tell": 1}, "mean_difference": 0.225, "mean_absolute_difference_as_percent_of_the_mean_size": 15.3, "mean_absolute_difference_in_changes_between_members_as_percent_of_their_mean_size": 233.3}, "RPBE against r²SCAN+rVV10": {"on_each_member's_sign": {"agree": 2, "disagree": 0}, "on_each_pair's_order": {"agree": 0, "disagree": 0, "too_close_to_tell": 1}, "mean_difference": 0.365, "mean_absolute_difference_as_percent_of_the_mean_size": 24.7, "mean_absolute_difference_in_changes_between_members_as_percent_of_their_mean_size": 500.0}}}, {"quantity": "the adsorption energy, in eV", "methods_and_checks": ["Plane-wave PAW DFT on slabs in the DFT code, with no zero-point terms. A learned potential proposed the structures, r²SCAN+rVV10 converged them, and any other method is a single point on those. This sort of step hasn't been checked against measurements. Where 17 of our saddles' energies from the gas were set against experiments, mostly for small molecules on silicon and metals, r²SCAN+rVV10 was off by 0.38 eV on average (70% of their mean size), and too low in 16. On the same structures the error was 0.30 eV (55%) in rev-vdW-DF2, 0.28 eV (51%) in RPBE. RPBE has no dispersion term, so can put a state that dispersion binds, as it does a large adsorbed molecule, far too high. The methods' agreement is therefore also counted without it. A value “on a cluster” is a hybrid's on the slab, corrected to the named method on a cluster that is cut from it, and so isn't independent of that hybrid's."], "members": [{"member": "AlMe₂(OiPr) monomer", "note": "Its own record lists a doubt. In its adsorbed state the surface is already a radical, so the gas has begun to react.", "r²SCAN+rVV10": -1.85, "CCSD(T) on a cluster": -1.64, "HSE06-D3(BJ)": -1.64, "rev-vdW-DF2": -1.87, "RPBE": -1.59, "ωB97M-V": -1.59}, {"member": "AlMe₂Cl monomer", "note": "Its own record lists a doubt. In its adsorbed state the surface is already a radical, so the gas has begun to react.", "r²SCAN+rVV10": -1.61, "CCSD(T) on a cluster": -1.46, "HSE06-D3(BJ)": -1.44, "rev-vdW-DF2": -1.66, "RPBE": -1.5, "ωB97M-V": -1.41}], "agreement": {"margin": 0.03, "all methods but CCSD(T) on a cluster and RPBE": {"on_each_member's_sign": {"agree": 2, "disagree": 0}, "on_each_pair's_order": {"agree": 1, "disagree": 0}}, "all methods": {"on_each_member's_sign": {"agree": 2, "disagree": 0}, "on_each_pair's_order": {"agree": 1, "disagree": 0}}, "HSE06-D3(BJ) against r²SCAN+rVV10": {"on_each_member's_sign": {"agree": 2, "disagree": 0}, "on_each_pair's_order": {"agree": 1, "disagree": 0}, "mean_difference": 0.19, "mean_absolute_difference_as_percent_of_the_mean_size": 11.0, "mean_absolute_difference_in_changes_between_members_as_percent_of_their_mean_size": 16.7}, "rev-vdW-DF2 against r²SCAN+rVV10": {"on_each_member's_sign": {"agree": 2, "disagree": 0}, "on_each_pair's_order": {"agree": 1, "disagree": 0}, "mean_difference": -0.035, "mean_absolute_difference_as_percent_of_the_mean_size": 2.0, "mean_absolute_difference_in_changes_between_members_as_percent_of_their_mean_size": 12.5}, "ωB97M-V against r²SCAN+rVV10": {"on_each_member's_sign": {"agree": 2, "disagree": 0}, "on_each_pair's_order": {"agree": 1, "disagree": 0}, "mean_difference": 0.23, "mean_absolute_difference_as_percent_of_the_mean_size": 13.3, "mean_absolute_difference_in_changes_between_members_as_percent_of_their_mean_size": 25.0}, "CCSD(T) on a cluster against r²SCAN+rVV10": {"on_each_member's_sign": {"agree": 2, "disagree": 0}, "on_each_pair's_order": {"agree": 1, "disagree": 0}, "mean_difference": 0.18, "mean_absolute_difference_as_percent_of_the_mean_size": 10.4, "mean_absolute_difference_in_changes_between_members_as_percent_of_their_mean_size": 25.0}, "RPBE against r²SCAN+rVV10": {"on_each_member's_sign": {"agree": 2, "disagree": 0}, "on_each_pair's_order": {"agree": 1, "disagree": 0}, "mean_difference": 0.185, "mean_absolute_difference_as_percent_of_the_mean_size": 10.7, "mean_absolute_difference_in_changes_between_members_as_percent_of_their_mean_size": 62.5}}}, {"quantity": "the reaction energy, in eV", "methods_and_checks": ["Plane-wave PAW DFT on slabs in the DFT code, with no zero-point terms. A learned potential proposed the structures, r²SCAN+rVV10 converged them, and any other method is a single point on those. This sort of step hasn't been checked against measurements. Where 17 of our saddles' energies from the gas were set against experiments, mostly for small molecules on silicon and metals, r²SCAN+rVV10 was off by 0.38 eV on average (70% of their mean size), and too low in 16. On the same structures the error was 0.30 eV (55%) in rev-vdW-DF2, 0.28 eV (51%) in RPBE. RPBE has no dispersion term, so can put a state that dispersion binds, as it does a large adsorbed molecule, far too high. The methods' agreement is therefore also counted without it. A value “on a cluster” is a hybrid's on the slab, corrected to the named method on a cluster that is cut from it, and so isn't independent of that hybrid's."], "members": [{"member": "AlMe₂(OiPr) monomer", "note": "Its own record lists a doubt.", "r²SCAN+rVV10": -2.08, "CCSD(T) on a cluster": -2.04, "HSE06-D3(BJ)": -1.89, "rev-vdW-DF2": -2.03, "RPBE": -1.92, "ωB97M-V": -1.94}, {"member": "AlMe₂Cl monomer", "note": "Its own record lists a doubt.", "r²SCAN+rVV10": -2.21, "HSE06-D3(BJ)": -2.01, "rev-vdW-DF2": -2.13, "RPBE": -2.02, "ωB97M-V": -2.06}], "agreement": {"margin": 0.03, "all methods but CCSD(T) on a cluster and RPBE": {"on_each_member's_sign": {"agree": 2, "disagree": 0}, "on_each_pair's_order": {"agree": 1, "disagree": 0}}, "all methods": {"on_each_member's_sign": {"agree": 2, "disagree": 0}, "on_each_pair's_order": {"agree": 1, "disagree": 0}}, "HSE06-D3(BJ) against r²SCAN+rVV10": {"on_each_member's_sign": {"agree": 2, "disagree": 0}, "on_each_pair's_order": {"agree": 1, "disagree": 0}, "mean_difference": 0.195, "mean_absolute_difference_as_percent_of_the_mean_size": 9.1, "mean_absolute_difference_in_changes_between_members_as_percent_of_their_mean_size": 7.7}, "rev-vdW-DF2 against r²SCAN+rVV10": {"on_each_member's_sign": {"agree": 2, "disagree": 0}, "on_each_pair's_order": {"agree": 1, "disagree": 0}, "mean_difference": 0.065, "mean_absolute_difference_as_percent_of_the_mean_size": 3.0, "mean_absolute_difference_in_changes_between_members_as_percent_of_their_mean_size": 23.1}, "ωB97M-V against r²SCAN+rVV10": {"on_each_member's_sign": {"agree": 2, "disagree": 0}, "on_each_pair's_order": {"agree": 1, "disagree": 0}, "mean_difference": 0.145, "mean_absolute_difference_as_percent_of_the_mean_size": 6.8, "mean_absolute_difference_in_changes_between_members_as_percent_of_their_mean_size": 7.7}, "RPBE against r²SCAN+rVV10": {"on_each_member's_sign": {"agree": 2, "disagree": 0}, "on_each_pair's_order": {"agree": 1, "disagree": 0}, "mean_difference": 0.175, "mean_absolute_difference_as_percent_of_the_mean_size": 8.2, "mean_absolute_difference_in_changes_between_members_as_percent_of_their_mean_size": 23.1}}}]}